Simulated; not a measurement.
{"formula": "Ba2In6Ga3", "space_group": "P-62m", "property": "Bader charges", "method": {"name": "r²SCAN, with Bader's analysis of the density", "program": "our DFT code", "known_error": "In our tests on over 100 crystals, our DFT code's and VASP's mean charges of an element differed by 0.01 e in the median, and by about 0.3 e at most, in perchlorates, where our DFT code's match a calculation with all the electrons."}, "notes": ["A Bader charge is not an oxidation state: in a salt it's usually smaller, and in an alloy it also counts how the atoms share the space.", "Our own script averages the atoms' charges, and gives any maximum of the density on a bond between two like atoms of a non-metal or metalloid to those atoms.", "Electrons between the atoms, as in an electride, count as an atom's unless the density has a maximum there."], "structure": {"cell": {"a": 8.412, "c": 4.98}, "sites": [["Ba", "2c", "1/3", "2/3", 0], ["In", "3f", 0.2018, 0, 0], ["In", "3g", 0.6915, 0, 0.5], ["Ga", "3g", 0.3598, 0, 0.5]], "relaxed_in": "r²SCAN", "starting_structure": "a calculated one from the Alexandria database"}, "values": {"mean_charges_e": {"Ba": 1.21, "In": -0.17, "Ga": -0.46}, "mean_basin_volumes_Å3": {"Ba": 29.2, "In": 28.6, "Ga": 25.1}}, "ground_state": {"method": "r²SCAN", "program": "our DFT code", "energy_above_hull_meV_per_atom": 64, "magnetic_order": "none"}, "run_times": {"this_property": ["Our DFT code, r²SCAN single point with Bader charges (11 atoms, 360 k-points): 48 s on 4 vCPUs (AMD EPYC)."]}}